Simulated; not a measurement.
{"formula": "Y2RuIrGa", "space_group": "Imm2", "property": "surface energy and work function", "of": {"face": "(0 1 1)", "terminations": ["half a plane of Ga, with Ir at 1.33 Å beneath it as cut", "half a plane of Ga, with Ru at 1.25 Å beneath it as cut"]}, "method": {"name": "r²SCAN on a slab", "program": "dft", "known_error": "In our r²SCAN tests, work functions were 0.2 eV too low on average and up to 0.7 (37 faces of 16 crystals), and five elements' mean surface energies within 21% of measurement; compounds' are untested."}, "notes": ["The surface stress is rough: in our test on one face of a metal, it went from 0.8 to 1.9 N/m with the mesh and the thickness.", "The cut leaves half of one plane on each side, and a face that ends in a whole plane can have very different values.", "The cut breaks 19.2 Y–Ga (3.22 to 3.42 Å), 9.6 Y–Y (3.64 Å), 4.8 Ir–Ga (2.59 Å), 4.8 Ru–Ga (2.54 Å), 4.8 Ru–Ir (3.14 Å), 4.8 Y–Ir (2.96 Å) and 4.8 Y–Ru (2.95 Å) bonds per nm², for the two new faces together.", "The slab's two sides differ, so its energy and stress are their means, and any pair of numbers is in the order of the terminations.", "The slab is bare and stoichiometric. A learned potential (PET-OMat) chose its cut and starting positions, from which r²SCAN relaxed it, with its middle held. A reconstruction may have been missed, and no other thickness was tried.", "The values leave out spin–orbit coupling."], "values": {"mean_surface_energy_J_per_m2": 1.51, "work_function_eV": [3.79, 3.77], "mean_tensile_surface_stress_averaged_over_directions_N_per_m": 0.7, "outer_atoms_move_out_from_slab_middle_A": [{"Ga": -0.2}, {"Ga": -0.18}]}, "structure": {"cell": {"a": 4.057, "b": 8.454, "c": 5.833}, "sites": [["Y", "4d", 0, 0.2964, 0], ["Ru", "2a", 0, 0, 0.2679], ["Ir", "2a", 0, 0, 0.7301], ["Ga", "2b", 0, 0.5, 0.5065]], "relaxed_in": "r²SCAN", "starting_structure": "a calculated one from the Open Quantum Materials Database", "slab": {"atoms": 30, "thickness_A": 14.4, "surface_cell": {"a": 4.06, "b": 10.27, "gamma": 90.0}}}, "ground_state": {"method": "r²SCAN", "program": "dft", "energy_above_hull_meV_per_atom": 0, "magnetic_order": "none"}, "notes_on_the_results": {"notes": ["Another cut of this face gives 1.46 J/m², as the mean of its two sides."]}, "run_times": {"this_property": ["The learned potential PET-OMat, first guess at the structure, which DFT may not use (5 atoms): 9 s on 4 vCPUs (AMD EPYC).", "The learned potential PET-OMat, screening and relaxations of candidate slabs, 3 runs (at most 112 atoms): from 27 s (1 face) to 2.2 min (12 faces) on 16 vCPUs, summing to 3.2 min.", "r²SCAN relaxation in a fixed cell, 5 runs (cell with vacuum, 6 steps): from 30 s (20 atoms, 63 k-points) to 1.7 min (40 atoms, 28 k-points) on 16 vCPUs (AMD EPYC), summing to 5.0 min.", "r²SCAN single point, 8 runs: from 13 s (5 atoms, 14×14×14 k-mesh) to 72 s (30 atoms, 84 k-points, cell with vacuum) on 16 vCPUs, summing to 5.7 min.", "r²SCAN single point, 2 runs (5 atoms): 52 s (1,800 k-points) and 95 s (2,240 k-points) on 4 vCPUs (AMD EPYC).", "Together these used 3.9 vCPU-hours.", "These runs were for 5 cuts of its faces together."]}}